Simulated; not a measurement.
{"formula": "Rb2NaCrI6", "space_group": "C2/m", "property": "Bader charges", "method": {"name": "r²SCAN+U+rVV10 (U = 1 eV on Cr), with Bader's analysis of the density", "program": "our DFT code", "known_error": "In our tests on over 100 crystals, our DFT code's and VASP's mean charges of an element differed by 0.01 e in the median, and by about 0.3 e at most, in perchlorates, where our DFT code's match a calculation with all the electrons."}, "notes": ["A Bader charge is not an oxidation state: in a salt it's usually smaller, and in an alloy it also counts how the atoms share the space.", "Our own script averages the atoms' charges, and gives any maximum of the density on a bond between two like atoms of a non-metal or metalloid to those atoms.", "The values leave out spin–orbit coupling.", "The remaining notes are on the crystal's structure and ground state.", "In our tests on five chlorides and bromides, the gap in r²SCAN with a U was up to 1.5 eV too narrow.", "With spin–orbit coupling a gap in r²SCAN+U+rVV10 is usually too narrow, so it needn't be nearer the real one than the gap without.", "r²SCAN+U+rVV10 can choose the wrong magnetic order, or give one to a crystal that really has none."], "caution": "The crystal's structure or ground state is in some doubt; see the notes after the results.", "structure": {"cell": {"a": 13.445, "b": 8.017, "c": 7.459, "beta": 102.83}, "sites": [["Rb", "4i", 0.3319, 0, 0.2657], ["Na", "2a", 0, 0, 0], ["Cr", "2c", 0, 0, 0.5], ["I", "4i", 0.1733, 0, 0.7873], ["I", "8j", 0.0866, 0.2434, 0.3199]], "relaxed_in": "r²SCAN+U+rVV10 (U = 1 eV on Cr)", "starting_structure": "a calculated one, made by putting other elements into a structure from the Materials Project or the Crystallography Open Database and relaxing it with the learned potential PET-OMat"}, "values": {"mean_charges_e": {"Rb": 0.85, "Na": 0.85, "Cr": 1.27, "I": -0.64}, "mean_basin_volumes_Å3": {"Rb": 30.6, "Na": 9.5, "Cr": 11.9, "I": 50.2}}, "ground_state": {"method": "r²SCAN+U+rVV10", "program": "our DFT code", "energy_above_hull_meV_per_atom": 16, "magnetic_order": "antiferromagnetic"}, "notes_on_the_results": {"notes": ["The basins leave out 2% of the cell, where the density is under 0.001 electrons per bohr³.", "The remaining notes are on the crystal's structure and ground state.", "The crystal's relaxation began in space group P-3m1 with 10 atoms in the primitive cell, and didn't keep that symmetry.", "The ground state's band edges weren't searched for again with spin–orbit coupling, so its gap with that may be too wide."]}, "run_times": {"this_property": ["Our DFT code, r²SCAN+U+rVV10 single point with Bader charges (20 atoms, 72 k-points, spin-polarised): 1.9 min on 16 vCPUs (Intel Xeon)."]}}